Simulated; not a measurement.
{"formula": "Hf10Ga6N", "space_group": "P-31m", "property": "electric field gradients and quadrupole couplings", "method": {"name": "r²SCAN", "program": "dft", "known_error": "In our tests on 74 crystals, 83 quadrupole couplings of various elements lay typically 10% from the measured ones, and within 25% four times in five, though small ones can be far off."}, "notes": ["The gradients are for atoms at rest. Vzz is the tensor's principal value of largest size. A coupling is the size of eQVzz/h, for the isotope's tabulated quadrupole moment Q (Stone, IAEA, INDC(NDS)-0833, 2021). A site's number counts its element's sites in the structure's order.", "Spin–orbit coupling is left out, which can move the gradients at and beside Hf. In our tests it moved some heavy elements' by next to nothing, and Bi's in Bi₂Se₃ by over half."], "caution": "Some of these results are doubtful; see the notes after them.", "structure": {"cell": {"a": 7.936, "c": 5.665}, "sites": [["Hf", "2c", "1/3", "2/3", 0], ["Hf", "2d", "1/3", "2/3", 0.5], ["Hf", "6k", 0.2346, 0, 0.2397], ["Ga", "6k", 0.3974, 0, 0.7461], ["N", "1a", 0, 0, 0]], "relaxed_in": "r²SCAN", "starting_structure": "a guess, made by putting other elements into another crystal's structure, and relaxing or resizing it with learned potentials"}, "values": {"sites": {"Hf1": {"Vzz_1e21_V_per_m2": -7.41, "asymmetry": 0.0, "isotope": "177Hf", "quadrupole_coupling_size_MHz": 603, "highest_NQR_line_MHz": 129}, "Hf2": {"Vzz_1e21_V_per_m2": -10.2, "asymmetry": 0.0, "isotope": "177Hf", "quadrupole_coupling_size_MHz": 828, "highest_NQR_line_MHz": 177}, "Hf3": {"Vzz_1e21_V_per_m2": 11.6, "asymmetry": 0.77, "isotope": "177Hf", "quadrupole_coupling_size_MHz": 942, "highest_NQR_line_MHz": 189}, "Ga": {"Vzz_1e21_V_per_m2": 6.08, "asymmetry": 0.06, "Vzz_axis": "along c", "isotope": "69Ga", "quadrupole_coupling_size_MHz": 25.1, "highest_NQR_line_MHz": 12.6}, "N": {"Vzz_1e21_V_per_m2": 0.2, "asymmetry": 0.0, "isotope": "14N", "quadrupole_coupling_size_MHz": 0.101, "highest_NQR_line_MHz": 0.076}}}, "ground_state": {"method": "r²SCAN", "program": "dft", "energy_above_hull_meV_per_atom": 0, "magnetic_order": "none"}, "notes_on_the_results": {"notes": ["Among the atoms of Ga, Vzz lies along 3 different directions.", "By Löwdin's projections, Ga's p orbital along the axis of Vzz holds 0.82 electrons, and the two across it 0.93 each on average. These counts move charge from anions to cations, so they compare only between sites with like neighbours, and to about 0.03 electron. In our tests an imbalance of under 0.2 electron followed the gradient poorly.", "At Hf1, Hf2, Hf3 and N, a coarser mesh of k-points may change the gradient by up to a quarter, or by 0.04 × 10²¹ V/m² where it is small."]}, "run_times": {"this_property": ["r²SCAN single point with electric field gradients, 2 runs (17 atoms): 32 s (324 k-points) and 37 s (704 k-points) on 16 vCPUs.", "r²SCAN single point (17 atoms, 324 k-points): 30 s on 16 vCPUs (AMD EPYC).", "Together these used 26 vCPU-minutes."]}}